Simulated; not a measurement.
{"formula": "Sr2CeO4", "space_group": "Pbam", "property": "Seebeck coefficient against doping and temperature", "of": {"carriers": "electrons"}, "method": {"name": "Boltzmann equation at a constant relaxation time, on r²SCAN's bands with spin–orbit coupling", "program": "The DFT code and BoltzTraP2 26.3.1", "known_error": "In our only tests with gaps over 1 eV in r²SCAN, on three oxides and TiCoSb, whose gaps reach 2.2 eV, it fell short of all 14 measured coefficients, typically by a third. Our checks add no k-points between the lines that a note describes, so a value can occasionally be off by several times what they show, above all where many bands cross near an edge, as in a supercell."}, "notes": ["Each mass is that of one parabolic band with as many electrons and the same conductivity or Seebeck coefficient.", "While one sign of carrier conducts, the coefficient depends on how the relaxation time changes with energy, and not on its length. The second set of values has scattering in proportion to the density of states, which in doped crystals missed measurements by more, nearly always falling short, and sometimes had the wrong sign.", "Doping only moves the Fermi level in the static crystal's bands, which is crude at 10²¹ per cm³. Phonon drag and polarons are left out, and whether the crystal can be so doped or so heated isn't calculated.", "The remaining notes are on the crystal's structure and ground state.", "The gap in r²SCAN is typically 20 to 30% too narrow, by our tests."], "caution": "Some of these results are doubtful; see the notes after them.", "structure": {"cell": {"a": 6.118, "b": 10.336, "c": 3.617}, "sites": [["Sr", "4g", 0.0637, 0.3207, 0], ["Ce", "2b", 0, 0, 0.5], ["O", "4g", 0.2267, 0.0431, 0], ["O", "4h", 0.1434, 0.8058, 0.5]], "relaxed_in": "r²SCAN", "starting_structure": "a calculated one from the Materials Project"}, "values": {"net_doping_per_cm3": [1e+18, 1e+19, 1e+20, 1e+21], "seebeck_coefficient_microvolt_per_K": {"300 K": [-832, -634, -435, -234], "600 K": [-856, -658, -459, -259], "900 K": [-885, -686, -488, -288]}, "seebeck_coefficient_with_scattering_by_density_of_states_microvolt_per_K": {"300 K": [-821, -622, -424, -222], "600 K": [-872, -673, -475, -276], "900 K": [-920, -722, -524, -327]}, "seebeck_coefficient_by_axis_microvolt_per_K": {"a": {"300 K": [-797, -599, -400, -200], "600 K": [-830, -631, -433, -231], "900 K": [-848, -650, -452, -251]}, "b": {"300 K": [-890, -691, -492, -290], "600 K": [-875, -677, -478, -275], "900 K": [-886, -688, -489, -289]}, "c": {"300 K": [-835, -636, -438, -236], "600 K": [-858, -660, -461, -260], "900 K": [-887, -689, -490, -291]}}, "conductivity_over_relaxation_time_1e18_per_ohm_m_s": {"300 K": [0.00072, 0.0072, 0.072, 0.69], "600 K": [0.00042, 0.0042, 0.042, 0.4], "900 K": [0.0003, 0.003, 0.03, 0.29]}, "conductivity_over_relaxation_time_by_axis_1e18_per_ohm_m_s": {"a": {"300 K": [0.00021, 0.0021, 0.021, 0.19], "600 K": [9.7e-05, 0.00097, 0.0096, 0.09], "900 K": [6.1e-05, 0.00061, 0.0061, 0.057]}, "b": {"300 K": [3.2e-05, 0.00032, 0.0032, 0.033], "600 K": [2.5e-05, 0.00025, 0.0025, 0.025], "900 K": [1.9e-05, 0.00019, 0.0019, 0.019]}, "c": {"300 K": [0.0019, 0.019, 0.19, 1.8], "600 K": [0.0011, 0.011, 0.11, 1.1], "900 K": [0.00083, 0.0083, 0.083, 0.8]}}, "fermi_level_above_the_conduction_band_bottom_eV": {"300 K": [-0.21, -0.15, -0.09, -0.03], "600 K": [-0.46, -0.34, -0.22, -0.1], "900 K": [-0.72, -0.54, -0.36, -0.18]}, "conductivity_mass_in_electron_masses": {"300 K": [39, 39, 39, 41], "600 K": [68, 68, 68, 71], "900 K": [93, 93, 93, 97]}, "seebeck_mass_in_electron_masses": {"300 K": [14, 14, 14, 13], "600 K": [8.3, 8.3, 8.3, 7.9], "900 K": [6.9, 6.9, 6.9, 6.7]}, "highest_power_factor_over_relaxation_time_1e10_W_per_m_K2_s": {"300 K": 3.7, "600 K": 2.7, "900 K": 2.4}, "doping_at_that_power_factor_per_cm3": {"300 K": 1e+21, "600 K": 1e+21, "900 K": 1e+21}, "seebeck_coefficient_at_that_power_factor_microvolt_per_K": {"300 K": -234, "600 K": -259, "900 K": -288}, "gap_of_these_bands_eV": 2.44}, "ground_state": {"method": "r²SCAN", "program": "dft", "energy_above_hull_meV_per_atom": 0, "magnetic_order": "none"}, "notes_on_the_results": {"notes": ["Those differ slightly, which adds to the error of any difference between the runs, and can by itself fail a check.", "The electrons are so heavy that they may hop rather than move in bands, which the calculation assumes.", "The bands have a gap of 2.44 eV, against a gap of 2.54 eV without spin–orbit coupling. r²SCAN puts empty f bands too low and filled ones too high, so these results would be unreliable if the narrow f bands of Ce lay near a band edge, which this calculation doesn't tell.", "Within 0.3 eV of their bottom, the conduction bands have minima at the zone-boundary point k = (0.5, 0, 0) (one valley), at the zone-boundary point k = (0.5, 0.5, 0) (one valley), at the zone-boundary point k = (0.5, 0.5, 0.5) (one valley, shared by 2 bands, 0.04 eV higher), at the zone-boundary point k = (0.5, 0.5, 0.5) (one valley, shared by 2 bands, 0.19 eV higher) and further off at other points. Here k is in the reciprocal axes of the conventional cell. Valleys with a barrier of under 15 meV between them count as one. Where two bands cross, the interpolation can make the crossing look like a valley.", "The electrons are so heavy that their band is probably the f band of Ce, so these values are unreliable.", "The sums count the calculated bands' states within 1.2 eV of the band edges, with BoltzTraP2's limit on the Fermi function's argument (fd._FD_XMAX) set to 60. For the second set, our script finds the mean squared velocity at each energy in bins of 0.005 meV, on up to eight randomly shifted k-meshes.", "BoltzTraP2 interpolated the bands from 161 k-points that symmetry leaves distinct, and misses further points near the edges by about 1 meV. The crystal's lattice planes lie up to 10.3 Å apart, so each k-point near a band edge was put on a line of 12 across the zone, at right angles to those planes. As a check, the sums were repeated with lines of half as many, and with a Fourier series that is smoother from one line to the next, each time with other random shifts. That changes the given tables of Seebeck coefficients and conductivities by 3% or less, with a coefficient's size taken as at least 86 μV/K and at most 500.", "The values without an axis are for grains of all orientations side by side. It can conduct under 5% as well along b as it does at best, so the coefficient there is of little use.", "The highest power factor is sought among the dopings of 10¹⁷ to 10²¹ per cm³ that give the coefficient the carriers' own sign, and leave the Fermi level within 0.5 eV of the gap. At 300, 600 and 900 K it is still rising at one of those limits."]}, "run_times": {"this_property": ["r²SCAN+SOC single point with band energies, 2 runs (14 atoms, 48 k-points): 1.7 min (bands at 40 k-points) and 1.9 min (bands at 45 k-points) on 4 vCPUs (Intel Xeon).", "r²SCAN+SOC single point with band energies (14 atoms, 48 k-points, bands at 122 k-points): 4.8 min on 16 vCPUs (Intel Xeon).", "BoltzTraP2, band interpolation and Boltzmann transport, 3 runs (14 atoms, 26 bands): from 19 s to 27 s (both of those: 161 irreducible k-points) on 4 vCPUs (AMD EPYC), summing to 65 s.", "BoltzTraP2, band interpolation and search for valleys (14 atoms, 26 bands, 45 irreducible k-points): 2 s on 4 vCPUs (AMD EPYC).", "Together these used 96 vCPU-minutes."]}}